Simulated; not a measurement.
{"formula": "CaSbF5", "space_group": "C2/c", "property": "Bader charges", "method": {"name": "r²SCAN, with Bader's analysis of the density", "program": "our DFT code", "known_error": "In our tests on over 100 crystals, our DFT code's and VASP's mean charges of an element differed by 0.01 e in the median, and by about 0.3 e at most, in perchlorates, where our DFT code's match a calculation with all the electrons."}, "notes": ["Sites are numbered by element in the order of the structure's list, and are given only where an element's atoms differ by 0.05 e or more.", "A Bader charge is not an oxidation state: in a salt it's usually smaller, and in an alloy it also counts how the atoms share the space.", "Our own script averages the atoms' charges, and gives any maximum of the density on a bond between two like atoms of a non-metal or metalloid to those atoms.", "The values leave out spin–orbit coupling.", "The remaining notes are on the crystal's structure and ground state.", "The gap of a halide in r²SCAN is typically 25 to 35% too narrow, by our tests."], "values": {"mean_charges_e": {"Ca": 1.7, "Sb": 2.25, "F": -0.79}, "charges_of_unlike_sites_e": {"F1": -0.84, "F2": -0.77, "F3": -0.79}, "mean_basin_volumes_Å3": {"Ca": 12.1, "Sb": 19.8, "F": 17.6}}, "structure": {"cell": {"a": 9.031, "b": 7.194, "c": 8.347, "beta": 112.05}, "sites": [["Ca", "4a", 0, 0, 0], ["Sb", "4e", 0, 0.4989, 0.25], ["F", "4e", 0, 0.0827, 0.25], ["F", "8f", 0.0348, 0.3127, 0.5942], ["F", "8f", 0.2348, 0.4404, 0.8953]], "relaxed_in": "r²SCAN", "starting_structure": "a calculated one from the Alexandria database"}, "ground_state": {"method": "r²SCAN", "program": "our DFT code", "energy_above_hull_meV_per_atom": 80, "magnetic_order": "none"}, "notes_on_the_results": {"notes": ["The basins leave out 4% of the cell, where the density is under 0.001 electrons per bohr³.", "The remaining notes are on the crystal's structure and ground state.", "Another structure of this formula, one from the Materials Project in space group Cmcm, lies 69 meV per atom below the crystal."]}, "run_times": {"this_property": ["Our DFT code, r²SCAN single point with Bader charges (14 atoms, 144 k-points): 35 s on 4 vCPUs (Intel Xeon)."]}}